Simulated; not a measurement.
{"formula": "(NH4)2C2O4·H2O", "space_group": "P2_12_12", "property": "lattice thermal conductivity", "of": {"temperature_K": 300}, "method": {"name": "the phonons' Boltzmann equation with three-phonon, four-phonon and isotope scattering, and wave-like tunnelling between branches, on forces from r²SCAN+rVV10", "program": "The DFT code, phono3py 4.13 and FourPhonon 1.3, with our own scripts for the force constants", "known_error": "In our tests near 300 K, some in PBEsol, crystals that were too anharmonic for this method or had imaginary modes came out at 0.3 to 4 times the measured value."}, "notes": ["An element's sites are numbered in the order in which the structure lists them.", "Wavevectors q are in the reciprocal axes of the conventional cell.", "The remaining notes are on the crystal's structure and ground state.", "In a crystal of molecules, the gap in r²SCAN+rVV10 was typically 35 to 45% narrower than by G₀W₀ in our tests."], "caution": "Some of these results are doubtful; see the notes after them.", "structure": {"cell": {"a": 7.959, "b": 10.313, "c": 3.614}, "sites": [["C", "4c", 0.0939, 0.478, 0.4308], ["H", "4c", 0.0161, 0.7348, 0.761], ["H", "4c", 0.0597, 0.8561, 0.0718], ["H", "4c", 0.0982, 0.02, 0.4806], ["H", "4c", 0.1458, 0.706, 0.1128], ["H", "4c", 0.2066, 0.8064, 0.7661], ["O", "2a", 0, 0, 0.3245], ["O", "4c", 0.1233, 0.3608, 0.5013], ["O", "4c", 0.2028, 0.5623, 0.3571], ["N", "4c", 0.1064, 0.7769, 0.9291]], "relaxed_in": "r²SCAN+rVV10", "starting_structure": "a measured one from the Crystallography Open Database"}, "values": {"conductivity_W_per_m_K": null}, "ground_state": {"method": "r²SCAN+rVV10", "program": "dft", "energy_above_hull_meV_per_atom": 25, "magnetic_order": "none"}, "notes_on_the_results": {"notes": ["The conductivity isn't settled, since the calculation gives its phonons a mean width of 18.1% of their frequencies, counting none as over 100%, which is too wide for the method, whose limit is 8%. That width may be the method's error, since the crystal has stiff bonds, with phonons up to 3416 cm⁻¹, and where such bonds swing, as in a molecular ion, this method can overstate four-phonon scattering. Without four-phonon scattering, whose calculated rates are unsure once they are so high, the mean width would be 3.3%. The fitted force constants give no imaginary phonon.", "Much of the heat would pass by tunnelling between modes, which this method overestimates in a crystal of weakly bound layers, chains or molecules. The solution itself came to 1.49 W/(m K), as a mean over directions. That and the figures below may be far off, and count as no values. In our tests, crystals that were too anharmonic mostly came out at 0.4 to 0.9 times their measured conductivities, but CuI at 4 times. The force constants were fitted to the forces in 70 randomly displaced supercells, with Born charges found by perturbation theory with r²SCAN.", "By direction, the solution came to 1.70 W/(m K) along a, 1.59 along b and 1.17 along c. The lowest isn't settled, since much of it is tunnelling between modes, which this method overestimates across weakly bound layers or chains. The middle principal value, 1.59, may be too high, since 69% of it is tunnelling between modes, which this method overestimates across weakly bound chains or molecules.", "The heat capacity is 2.19 MJ/(m³ K). In displacements as large as classical thermal motion's, the cubic forces are 17% of the harmonic ones. The strongest bonds set that figure, which says little of a loosely held atom. Over all the modes, most of which carry little heat, the phonons' widths are on average 18.1% of their frequencies, and would be 3.3% without four-phonon scattering. Four-phonon collisions make 38% of the scattering of those that carry the heat.", "Half of the heat is carried by phonons below 49 cm⁻¹, and nine tenths below 277, in a spectrum that reaches 3416 and whose widest gap runs from 1790 to 3096. Half is carried by free paths of over 5.1 nm, in modes that hold 0.75% of the heat capacity. Half is carried by phonons that are faster than 2.5 km/s, and half by those that live longer than 2.1 ps. These medians follow whichever modes still carry the heat, so more scattering can raise them.", "By frequency, in steps of 50 cm⁻¹ from zero, the shares of the heat are 50, 24, 6, 4, 4, 5, 2 and 0%, with 5% above 400. By branch, counted from the lowest at each wavevector, the first 6 carry 26, 30, 14, 2, 1 and 1%, and the other 108 together 26%.", "These are the 8 modes with the largest shares of the heat on this mesh of 135 wavevectors, each with its number of equivalent wavevectors, its frequency, speed and lifetime, and their joint share: branch 3 at q = (0, 0, 1/9), ×2, 43 cm⁻¹, 3.9 km/s, 6.3 ps, 7.2%; branch 2 at q = (1/5, 1/3, 0), ×4, 46 cm⁻¹, 3.2 km/s, 4.0 ps, 5.4%; branch 2 at q = (0, 1/3, 0), ×2, 35 cm⁻¹, 3.1 km/s, 6.6 ps, 5.3%; branch 1 at q = (0, 1/3, 1/9), ×4, 35 cm⁻¹, 2.5 km/s, 5.8 ps, 4.6%; branch 1 at q = (1/5, 0, 0), ×2, 12 cm⁻¹, 3.2 km/s, 7.3 ps, 4.2%; branch 1 at q = (1/5, 0, 1/9), ×4, 32 cm⁻¹, 2.8 km/s, 4.3 ps, 4.1%; branch 1 at q = (1/5, 1/3, 1/9), ×8, 40 cm⁻¹, 2.4 km/s, 3.0 ps, 3.9%; branch 2 at q = (1/5, 0, 0), ×2, 29 cm⁻¹, 2.6 km/s, 9.8 ps, 3.7%. The modes nearest Γ also stand for the longer waves that the mesh misses, so their shares, and those of the lowest frequencies, depend on the mesh. The four-phonon rates are sampled at random, so the lifetime and share of a mode that is scattered mostly that way can be far off.", "It would be 45% higher without four-phonon scattering, the same with one isotope of each element, and the same by relaxation times. Tunnelling between modes gives 64% of it, or 0.95 W/(m K), which is left out of the shares of the heat above. Our own correction for the longest sound waves, which phono3py's mesh samples poorly, gives 7% of the conductivity. In grains of 100 nm, whose walls scatter every phonon, it is 1.44 W/(m K), or 97% as much. That includes 0.95 W/(m K) of tunnelling, which was calculated again with the walls' scattering added to the modes' widths. Of the heat in those grains, tunnelling aside, half is carried below 51 cm⁻¹ and nine tenths below 288, and the lowest three branches carry 67%. Tunnelling isn't calculated again for the mean values without four-phonon scattering and with one isotope of each element, but is held at 0.95 W/(m K).", "By the fitted force constants, the lowest optical mode at Γ is 66 cm⁻¹, moving the atoms mostly along c, with 73% of its kinetic energy on O (47% on O2 and 23% on O3) and 20% on N; and the lowest mode of the waves that double the cell, at q = (0, 1/2, 0), is 44 cm⁻¹, moving the atoms mostly along c, with 61% of its kinetic energy on O (27% on O3 and 24% on O2), 18% on N and 14% on C. A mode can be low because its atoms are heavy, so these shares needn't show which atom is held most loosely.", "At 300 K its phonons are strongly damped. Heat then also shifts their frequencies, which is left out, and can change the value by a third or more. The widths and the four-phonon share may be too high, and the conductivity too low, since the crystal has stiff bonds, with phonons up to 3416 cm⁻¹, and where such bonds swing, as in a molecular ion, this method can overstate four-phonon scattering. Hydrogen's zero-point motion is large, and its effect on the force constants is left out. In our test, r²SCAN gave LiH 1.5 times its measured conductivity, and NaH 3 times a pressed pellet's.", "A separate calculation of its harmonic spectrum, by frozen waves, found no imaginary mode at its own wavevectors.", "The remaining notes are on the crystal's structure and ground state.", "Its volume ends 6% smaller than in the measured structure from which it began. The calculation leaves out thermal and zero-point expansion."]}, "run_times": {"this_property": ["Drawing of randomly displaced supercells: 4 s on 4 vCPUs (AMD EPYC).", "r²SCAN+rVV10 single point, 74 runs: from 6 s (190 atoms, 2 k-points) to 50 s (190 atoms, 4 k-points) on 16 vCPUs (Intel Xeon), summing to 17 min.", "r²SCAN DFPT permittivity and Born charges with their ground state (38 atoms, 40 k-points, further k-points of its own for the field's response): 19 s on 16 vCPUs (Intel Xeon).", "phono3py and FourPhonon, phonon Boltzmann transport with three-phonon scattering and randomly sampled four-phonon processes, after a fit of force constants to given forces (38 atoms, 135 three-phonon q-points): 20 min on 16 vCPUs (AMD EPYC).", "Together these used 9.9 vCPU-hours."]}}